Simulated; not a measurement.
{"formula": "Fe2P", "space_group": "Amm2", "property": "the elastic constants, and the bulk, shear and Young's moduli, in a hybrid", "method": {"name": "small strains in a hybrid, starting from the crystal as relaxed in PBE0", "program": "dft", "run_in": "PBE0", "by_quantity": ["elastic constant C₁₁, elastic constant C₁₂, elastic constant C₁₃, elastic constant C₃₃, elastic constant C₄₄, elastic constant C₆₆: PBE0; in the listed cell's axes, as a mean over any domains of the calculated Amm2 structure"], "in_general": "The crystal is strained slightly along each independent direction, in the hybrid that relaxed it and its own magnetic order. Each cell's atoms are relaxed on a coarse k-mesh, and r²SCAN's change of stress on a fine one corrects for that, except in a magnetic or correlated insulator, or where a strain nearly closes r²SCAN's gap. The moduli are Hill's means at 0 K. The DFT code relaxes the crystal and each strained cell's atoms, and gives the stresses. Our own scripts combine them and fit the constants.", "caveats": ["The DFT code strained the relaxed crystal in PBE0. Its largest moment is 3.07 μB. Its stresses are corrected for a coarse k-mesh by runs of r²SCAN.", "Those differ slightly, which adds to the error of any difference between the runs, and can by itself fail a check."]}, "caution": "Some of these results are doubtful; see the notes after them.", "structure": {"cell": {"a": 3.395, "b": 10.842, "c": 6.177}, "sites": [["Fe", "2a", 0, 0, 0], ["Fe", "2b", 0.5, 0, 0.3216], ["Fe", "4d", 0, 0.1918, 0.3538], ["Fe", "4e", 0.5, 0.1341, 0.7085], ["P", "2a", 0, 0, 0.5948], ["P", "4e", 0.5, 0.169, 0.0733]], "relaxed_in": "PBE0", "starting_structure": "a measured one from the Crystallography Open Database"}, "values": {"bulk_modulus_in_GPa": 114, "shear_modulus_in_GPa": 70, "Young's_modulus_in_GPa": 173}, "notes_on_the_results": {"notes": ["The DFT code strained the relaxed crystal in PBE0. Its largest moment is 3.07 μB. Its stresses are corrected for a coarse k-mesh by runs of r²SCAN. r²SCAN has next to no gap there, so a second coarse mesh checks that correction. With unscreened exchange a metal's shear constants may be further off. HSE06 is poor for d metals. In a magnetic alloy or element, PBE0 has several states of the d orbitals, and one of lower symmetry may lie below this one. In our tests in HSE06 one did in four of eight such metals, by 0.04 to 0.21 eV per atom.", "Elastic constants in GPa (atoms relaxed under strains of about 2%, x along a and y in the plane of a and b): C₁₁ = 172, C₁₂ = 64.8, C₁₃ = 83.2, C₂₂ = 208, C₂₃ = 64.6, C₃₃ = 228, C₄₄ = 73.8, C₅₅ = 75.5, C₆₆ = 70.0.", "A polycrystal, by Hill's mean: bulk modulus 114 GPa, shear modulus 69.6 GPa, Young's modulus 173 GPa, Poisson's ratio 0.25.", "With 30 k-points on the coarse mesh in place of 20, the bulk and shear moduli are 112 and 68.7 GPa, and single strains' stiffnesses move by up to 15%.", "Held at PBE0's lattice and not its own, and with its atoms relaxed, r²SCAN gives a bulk modulus of 73.0 GPa and a shear modulus of 50.2 GPa."], "on_the_method": {"caveats": ["With 30 k-points on the coarse mesh in place of 20, the bulk and shear moduli are 112 and 68.7 GPa, and single strains' stiffnesses move by up to 15%.", "r²SCAN has next to no gap there, so a second coarse mesh checks that correction. With unscreened exchange a metal's shear constants may be further off. HSE06 is poor for d metals. In a magnetic alloy or element, PBE0 has several states of the d orbitals, and one of lower symmetry may lie below this one. In our tests in HSE06 one did in four of eight such metals, by 0.04 to 0.21 eV per atom."]}}, "run_times": {"this_calculation": ["r²SCAN relaxation in a fixed cell for the elastic constants, 7 runs (18 atoms, 1,020 k-points, spin-polarised): from 11 min to 88 min (both of those: 8 steps) on 16 vCPUs, summing to 3.8 h.", "PBE0 relaxation in a fixed cell for the elastic constants, 7 runs (18 atoms, 20 k-points, spin-polarised): from 19 min (6 steps) to 52 min (5 steps) on 16 vCPUs, summing to 3.8 h.", "r²SCAN single point for the elastic constants, 13 runs (18 atoms, spin-polarised): from 29 s (20 k-points) to 77 s (30 k-points) on 4 vCPUs (Intel Xeon), summing to 8.8 min.", "r²SCAN single point for the elastic constants, 7 runs (18 atoms, 1,020 k-points, spin-polarised): 2.2 to 13 min each on 16 vCPUs, summing to 43 min.", "PBE0 single point for the elastic constants, 6 runs (18 atoms, 30 k-points, spin-polarised): 10 to 19 min each on 16 vCPUs (AMD EPYC), summing to 90 min.", "Together these used 159 vCPU-hours."]}}